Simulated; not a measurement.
{"formula": "K2TlBiF6", "space_group": "R3", "property": "band gap", "method": {"name": "HSE06, without phonons or spin–orbit coupling, but for the values that name the coupling", "program": "dft", "known_error": "In our tests on ten halides of Tl or Pb, HSE06 without spin–orbit coupling missed the measured gap by 0.3 eV on average, either way."}, "notes": ["The change that spin–orbit coupling makes to the gap is from HSE06 made self-consistent with it.", "In our tests on five halides of Tl or Pb, HSE06's gap with the coupling was 0.4 to 1.0 eV narrower than the measured one.", "Coordinates of k are in the reciprocal axes of the conventional cell."], "values": {"band_gap_eV": 5.18, "gap_type": "indirect", "valence_top_at": "Γ", "conduction_bottom_at": "zone-boundary point k = (0, 0.5, 1)", "least_direct_gap_eV": 5.6, "least_direct_gap_at": "zone-boundary point k = (0, 0.5, 1)", "band_gap_with_spin_orbit_eV": 4.68, "least_direct_gap_with_spin_orbit_eV": 4.9}, "structure": {"cell": {"a": 6.666, "c": 15.768}, "sites": [["K", "3a", 0, 0, 0], ["K", "3a", 0, 0, 0.4927], ["Tl", "3a", 0, 0, 0.2284], ["Bi", "3a", 0, 0, 0.7245], ["F", "9b", -0.0161, 0.3683, 0.4462], ["F", "9b", 0.0911, 0.6706, 0.2982]], "relaxed_in": "r²SCAN", "starting_structure": "a calculated one from the Alexandria database"}, "ground_state": {"method": "r²SCAN", "program": "dft", "energy_above_hull_meV_per_atom": 40, "band_gap_eV": 4.46, "band_gap_with_spin_orbit_eV": 3.97, "magnetic_order": "none"}, "run_times": {"this_property": ["HSE06 single point with band energies, 2 runs (10 atoms, 3×3×3 k-mesh): 10 s (bands at 1 k-point) and 24 s (bands at 3 k-points) on 16 vCPUs (Intel Xeon).", "HSE06+SOC single point with band energies (10 atoms, 3×3×3 k-mesh, bands at 3 k-points): 3.5 min on 16 vCPUs (Intel Xeon).", "Together these used 64 vCPU-minutes."]}}